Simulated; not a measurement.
{"title": "The residual resistivity of TaSi2 (C40) with Ta on sites of Si, 12.2 for each 100 of all its sites, which is 18% of its Si sites", "composition, at.%": {"Ta": 45.5, "Si": 54.5}, "the perfect crystal": "TaSi2 (C40), P6_222 (180)", "series": ["The residual resistivity of TaSi2 (C40) with Ta on sites of Si", "The residual resistivity of TaSi2 (C40) with defects, about 12 for each 100 of all the crystal's sites", "The residual resistivity of silicides with the other element on sites of Si, about 12 for each 100 of all the crystal's sites"], "method": "The Kubo–Greenwood formula, summed by our own script on the levels and velocities of plane-wave PAW DFT in VASP 6.6.1, in r²SCAN, PBEsol and LDA, all on structures that PBEsol relaxed at 400 eV on 2×2×2 k-points. Each method has one self-consistent run on each cell, on 8 other inequivalent k-points, at 400 eV, with a Gaussian smearing of 0.1 eV and the PBE PAW datasets Si and Ta. The runs have no spin, and no moments were tried. A periodic cell conducts perfectly by itself, so each one's conductivity, as a mean over directions, was summed with an added scattering rate η of 0.1 to 0.5 eV (a Lorentzian's half width), and fitted to 1/(ρ + aη) + cη. The result is the cells' mean ρ, and the extrapolation is our own. The atoms are at rest, so it leaves out phonons, as well as grain boundaries, surfaces, spin–orbit coupling and localisation beyond the cell.", "structures found by": "Three supercells of different shapes each had 63 Ta and 126 Si sites. In each, 23 random Si atoms were replaced by Ta. Each cell was shaken and relaxed on the learned potential PET-MAD, and PBEsol then relaxed its atoms and its cell. The disorder is frozen in, and wasn't annealed. We didn't calculate whether the crystal would hold so much, or would hold it in this form, so a real film may instead have other defects, clusters or a second phase.", "our tests": "We compared about 680 of our results with about 3 defects for each 100 sites, in PBEsol, with the dilute limit by another method and program, which they needn't match exactly. In hosts with ample carriers, about 530 defects with no spin gave a median of 0.99 times that limit, with four fifths between 0.78 and 1.22 times, and all between 0.3 and 2.5. Another 70 weak scatterers, whose limit is under 5 µΩ·cm, gave 0.8 to 2.3 times, and 34 that were run with spin 0.2 to 1.9. In semimetals and other hosts with few carriers, 46 gave 0.1 to 3.3 times. That leaves out the cases that we call unresolved and ten whose guests lay in another place, and no larger amount was compared. The functionals share these errors, so their spread is no bound on them.", "lab check": "This method narrowly passed its lab check on crystals. r²SCAN (or PBEsol, for three with moments) was off by a factor of 1.32 on average, where our limit for passing is 1.35, against the measured residual resistivities of 21 crystals with 2 to 26% of vacancies or solutes. It gave 0.6 to 1.3 times the measured value, but 3.5 times for one nitride whose perfect crystal is unstable. It put in the right order all ten pairs that differ only in amount, and whose measured values differ by over 20%. None had interstitials or exchanged atoms, and none was of NiAl, TiN, Ru, Mo, Rh or Ir.", "results": {"r²SCAN": {"the residual resistivity, in µΩ·cm": 203, "the same from each cell alone, µΩ·cm": [216, 203, 189], "the same from η of 0.2 to 0.6 eV, µΩ·cm": 201, "the same for the perfect crystal, which should give zero, µΩ·cm": 5.6, "states at the Fermi level, per eV and atom": 0.38, "the perfect crystal's states there": 0.34}, "PBEsol": {"the residual resistivity, in µΩ·cm": 195, "the same from each cell alone, µΩ·cm": [208, 193, 183], "the same from η of 0.2 to 0.6 eV, µΩ·cm": 193, "the same for the perfect crystal, which should give zero, µΩ·cm": 6.5, "states at the Fermi level, per eV and atom": 0.41, "the perfect crystal's states there": 0.38}, "LDA": {"the residual resistivity, in µΩ·cm": 194, "the same from each cell alone, µΩ·cm": [208, 192, 182], "the same from η of 0.2 to 0.6 eV, µΩ·cm": 192, "the same for the perfect crystal, which should give zero, µΩ·cm": 6.4, "states at the Fermi level, per eV and atom": 0.42, "the perfect crystal's states there": 0.37}}, "the methods' range, as % of their mean": 5, "the resistivity over the number of defects for each 100 of all the sites, µΩ·cm": {"r²SCAN": 17, "PBEsol": 16, "LDA": 16}, "each element's rough share of the states at the Fermi level within the atoms' spheres, in r²SCAN, %": {"Ta": 89, "Si": 11}, "the relaxed cells, in PBEsol": {"density, g/cm³": 10.7, "the perfect crystal's density, g/cm³": 9.16, "swelling over the perfect crystal with as many sites, % by volume (unsure by 0.5 points or more)": 5.5, "the largest principal strain of any cell against the perfect crystal, at equal volumes, % (unsure by up to 2 points)": 2.2, "rms move of the atoms from their sites, Å": 0.17, "shortest and typical distance from an atom of the first element to the nearest of the second, Å": {"Ta–Ta": [2.62, 2.75], "Ta–Si": [2.52, 2.62], "Si–Si": [2.48, 2.59]}}, "the first cell": {"vectors, Å": [[-11.993, 4.228, 0.071], [2.449, 4.147, -13.57], [-7.104, -12.534, -6.771]], "atoms, Å": [["Si", -13.19, -0.66, -14.58], ["Si", -13.18, -4.92, -5.51], ["Si", -7.1, -5.66, -10.07], ["Si", -10.83, -4.75, -7.84], ["Si", -8.06, -4.79, -12.29], ["Si", -9.69, -7.25, -10.35], ["Si", -6.06, -7.53, -7.79], ["Si", -4.72, -1.4, -16.93], ["Si", -8.33, -0.7, -14.56], ["Si", -8.29, -4.8, -5.57], ["Si", -7.14, -2.85, -16.88], ["Si", -3.49, -3.42, -14.68], ["Si", -8.39, -7.6, -5.57], ["Si", -9.51, -1.32, -10.01], ["Si", -10.58, -0.49, -12.25], ["Si", -11.9, -2.81, -9.99], ["Si", -8.27, -3.47, -7.77], ["Si", -10.62, -3.32, -12.2], ["Si", -9.56, -1.43, -3.35], ["Si", -10.8, 3.53, -14.71], ["Si", -10.59, -0.63, -5.59], ["Si", -11.95, -2.9, -3.29], ["Si", -5.87, 0.68, -14.63], ["Si", -10.82, -3.48, -5.51], ["Si", -14.42, -1.39, -10.1], ["Si", -6.01, -4.84, -7.83], ["Si", -3.39, -4.76, -12.4], ["Si", -13.11, -3.47, -7.76], ["Si", -15.36, -3.32, -12.4], ["Si", -14.39, -1.34, -3.31], ["Si", -3.45, -4.86, -5.69], ["Si", -2.34, -2.85, -16.94], ["Si", -10.67, 0.72, -14.65], ["Si", -15.63, -3.46, -5.58], ["Si", -8.34, -0.6, -7.82], ["Si", -5.82, -0.63, -12.44], ["Si", -7.07, -2.88, -10.01], ["Si", -3.5, -3.52, -7.88], ["Si", -5.9, -3.39, -12.37], ["Si", -4.68, -1.51, -3.38], ["Si", -6.05, 3.47, -14.64], ["Si", -5.79, -0.66, -5.51], ["Si", -7.13, -2.92, -3.32], ["Si", -1.13, 0.73, -14.73], ["Si", -6.0, -3.51, -5.6], ["Si", -7.15, 2.85, -10.14], ["Si", -10.73, 3.47, -7.92], ["Si", -8.32, 3.49, -12.45], ["Si", -5.9, 0.71, -7.82], ["Si", -8.26, 0.72, -12.46], ["Si", -7.19, 2.45, -3.33], ["Si", -9.57, 1.09, -3.3], ["Si", -6.05, 0.64, -0.99], ["Si", -11.92, 2.82, -10.15], ["Si", -3.55, -0.7, -7.86], ["Si", -1.14, -0.66, -12.46], ["Si", -2.34, -2.88, -10.11], ["Si", -10.71, 0.67, -7.88], ["Si", -13.16, 0.76, -12.36], ["Si", -11.88, 2.5, -3.45], ["Si", -0.9, -0.74, -5.7], ["Si", -2.33, -3.0, -3.45], ["Si", -8.37, 4.85, -14.73], ["Si", -13.15, 0.64, -5.6], ["Si", -2.36, 2.85, -10.16], ["Si", -3.48, 3.48, -12.4], ["Si", -4.77, 1.35, -10.17], ["Si", -1.07, 0.6, -7.92], ["Si", -3.57, 0.68, -12.33], ["Si", -13.42, -9.06, -7.84], ["Si", -4.71, 1.11, -3.08], ["Si", -8.57, -11.53, -7.97], ["Si", -3.31, 0.71, -5.63], ["Si", -11.94, -5.5, -17.06], ["Si", -15.7, -4.71, -14.87], ["Si", -13.01, -4.74, -19.24], ["Si", -7.24, 5.53, -10.24], ["Si", -10.84, -7.56, -14.73], ["Si", -6.07, 4.84, -12.43], ["Si", -15.7, -4.8, -7.98], ["Si", -12.91, -4.75, -12.41], ["Si", -14.26, -6.94, -10.3], ["Si", -10.9, -7.52, -7.87], ["Si", -8.35, -9.03, -14.66], ["Si", 1.15, 3.6, -12.63], ["Si", 0.03, 1.28, -10.12], ["Si", -8.32, 4.9, -7.96], ["Si", -10.77, 4.94, -12.41], ["Si", -8.64, -8.89, -7.78], ["Si", -5.73, -8.91, -12.33], ["Si", -7.19, -11.22, -10.06], ["Si", -10.52, 4.82, -5.7], ["Si", -14.3, -1.39, -16.85], ["Si", -6.07, -4.72, -14.69], ["Si", -5.91, -8.92, -5.54], ["Si", -4.75, -7.08, -16.99], ["Si", -15.51, -3.47, -19.25], ["Si", -7.08, -5.52, -16.91], ["Si", -10.99, -4.56, -14.87], ["Si", -8.16, -4.76, -19.08], ["Si", -9.51, -7.07, -16.94], ["Si", -5.95, -7.63, -14.7], ["Si", -1.23, 4.88, -12.36], ["Ta", -15.67, -6.14, -5.63], ["Ta", -10.8, -1.89, -14.38], ["Ta", -9.44, -4.34, -16.95], ["Ta", -9.52, -1.52, -16.81], ["Ta", -11.93, -2.78, -16.88], ["Ta", -8.54, -3.42, -14.55], ["Ta", -13.03, -7.61, -5.7], ["Ta", -10.37, -5.89, -12.64], ["Ta", -8.46, -6.2, -7.84], ["Ta", -7.3, -8.5, -9.92], ["Ta", -7.97, -7.53, -12.35], ["Ta", -10.66, -6.15, -5.6], ["Ta", -5.93, -2.06, -14.67], ["Ta", -4.72, -4.21, -16.92], ["Ta", -12.97, -1.92, -12.22], ["Ta", -10.65, -2.09, -7.77], ["Ta", -9.43, -4.08, -10.0], ["Ta", -13.08, -0.78, -7.84], ["Ta", -13.16, -2.13, -5.44], ["Ta", -8.33, 2.07, -14.67], ["Ta", -7.09, -0.02, -16.87], ["Ta", -5.71, -6.1, -12.51], ["Ta", -3.61, -6.29, -7.86], ["Ta", -14.2, -4.2, -10.16], ["Ta", -4.77, -7.42, -10.15], ["Ta", -5.95, -6.21, -5.59], ["Ta", -13.09, 2.09, -14.64], ["Ta", -11.97, 0.09, -16.87], ["Ta", -3.45, -0.69, -14.68], ["Ta", -8.24, -2.0, -12.22], ["Ta", -5.95, -2.05, -7.73], ["Ta", -4.75, -4.29, -10.11], ["Ta", -4.74, -1.5, -10.12], ["Ta", -8.3, -2.07, -5.57], ["Ta", -3.53, 2.08, -14.63], ["Ta", -4.72, -4.22, -3.49], ["Ta", -10.76, 2.21, -12.51], ["Ta", -8.36, 2.12, -7.9], ["Ta", -7.11, -0.01, -10.16], ["Ta", -9.51, 1.39, -10.23], ["Ta", -10.61, 2.1, -5.65], ["Ta", -8.49, 2.0, -1.07], ["Ta", -7.09, -0.19, -3.22], ["Ta", -11.12, 3.87, -1.4], ["Ta", -7.77, 3.78, -5.56], ["Ta", -8.08, 0.87, -5.52], ["Ta", -3.48, -2.08, -12.39], ["Ta", -13.1, 2.1, -7.8], ["Ta", -11.97, 0.03, -10.15], ["Ta", -3.47, -2.11, -5.64], ["Ta", -13.22, 2.04, -1.16], ["Ta", -11.95, -0.15, -3.37], ["Ta", -3.57, -0.56, -1.15], ["Ta", -5.92, 2.11, -12.4], ["Ta", -3.47, 1.98, -7.99], ["Ta", -2.3, -0.03, -10.13], ["Ta", -5.89, 3.49, -7.81], ["Ta", -5.52, 2.02, -5.37], ["Ta", -10.97, -10.22, -7.63], ["Ta", -2.13, -0.33, -3.52], ["Ta", -9.59, -10.07, -10.14], ["Ta", -10.3, -8.96, -12.57], ["Ta", -8.31, 6.36, -12.62], ["Ta", -13.16, -6.12, -14.76], ["Ta", -4.79, 4.2, -10.27], ["Ta", -15.39, -5.99, -12.63], ["Ta", -13.25, -6.11, -7.91], ["Ta", -12.09, -8.59, -9.98], ["Ta", -11.76, -5.68, -10.21], ["Ta", -12.57, -7.39, -12.4], ["Ta", -1.16, 2.08, -12.35], ["Ta", 1.21, 2.16, -7.88], ["Ta", -9.57, 4.15, -10.18], ["Ta", -9.67, 6.87, -10.34], ["Ta", -0.84, 1.98, -5.72], ["Ta", -6.19, -10.18, -7.75], ["Ta", -9.47, 3.69, -3.54], ["Ta", -16.81, -6.07, -10.19], ["Ta", -15.65, -7.56, -8.01], ["Ta", -5.91, -6.19, -19.17], ["Ta", -3.7, -6.1, -14.71], ["Ta", -14.37, -4.2, -17.05], ["Ta", -13.46, -3.37, -14.51], ["Ta", -10.71, -6.34, -19.19], ["Ta", -8.4, -6.25, -14.72], ["Ta", -7.13, -8.34, -16.94]]}, "run_times": ["relaxations with the learned potential PET-MAD, and not DFT, 4 runs (189 atoms): 24 to 38 s each on 4 vCPUs (AMD EPYC, Intel Xeon).", "PBEsol relaxation, in VASP, 4 runs (189 atoms): 572 to 1,933 s each on 32 vCPUs (AMD EPYC, Intel Xeon).", "r²SCAN single point with optical matrix elements, in VASP, 6 runs (189 atoms): 1,125 to 1,827 s each on 32 vCPUs (AMD EPYC, Intel Xeon).", "PBEsol single point with optical matrix elements, in VASP, 6 runs (189 atoms): 560 to 1,079 s each on 32 vCPUs (AMD EPYC, Intel Xeon).", "LDA single point with optical matrix elements, in VASP, 6 runs (189 atoms): 463 to 1,796 s each on 32 vCPUs (AMD EPYC)."]}